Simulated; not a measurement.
{"formula": "Ba2CaAmO6", "space_group": "P2_1/c", "property": "Bader charges", "method": {"name": "r²SCAN, with Bader's analysis of the density", "program": "our DFT code", "known_error": "In our tests on over 100 crystals, our DFT code's and VASP's mean charges of an element differed by 0.01 e in the median, and by about 0.3 e at most, in perchlorates, where our DFT code's match a calculation with all the electrons."}, "notes": ["A Bader charge is not an oxidation state: in a salt it's usually smaller, and in an alloy it also counts how the atoms share the space.", "Our own script averages the atoms' charges, and gives any maximum of the density on a bond between two like atoms of a non-metal or metalloid to those atoms.", "The values leave out spin–orbit coupling.", "The remaining notes are on the crystal's structure and ground state.", "Nearly all the compounds of Am from which the hull is built are copies of like elements' compounds, so a missing competing phase is likelier than usual.", "A partly filled 5f shell has several states in r²SCAN, and a calculation can end in one that is up to 0.1 eV per atom above the lowest, with another gap and another ranking of the magnetic orders. In our tests against measurement, r²SCAN bound trivalent americium too weakly, by about 0.8 eV for each Am atom, and tetravalent by 0.4. So it can make americium divalent where it really isn't.", "r²SCAN puts the filled 5f levels of americium too high and the empty ones too low, so the real gap may be much wider than r²SCAN's, as it was by 1.5 to 2 eV in our tests of three dioxides.", "r²SCAN can choose the wrong magnetic order, or give one to a crystal that really has none."], "caution": "The crystal's structure or ground state is in some doubt; see the notes after the results.", "values": {"mean_charges_e": {"Ba": 1.59, "Ca": 1.58, "Am": 2.48, "O": -1.21}, "mean_basin_volumes_Å3": {"Ba": 23.8, "Ca": 11.2, "Am": 13.3, "O": 14.7}}, "structure": {"cell": {"a": 6.121, "b": 6.069, "c": 10.572, "beta": 125.16}, "sites": [["Ba", "4e", 0.2519, 0.0171, 0.75], ["Ca", "2a", 0, 0, 0], ["Am", "2d", 0.5, 0, 0.5], ["O", "4e", 0.1987, 0.01, 0.2626], ["O", "4e", 0.277, 0.7128, 0.0325], ["O", "4e", 0.3229, 0.2408, 0.0341]], "relaxed_in": "r²SCAN", "starting_structure": "a guess, made by putting other elements into another crystal's structure, with its cell estimated from like compounds, by learned potentials and a fit to DFT's volumes"}, "ground_state": {"method": "r²SCAN", "program": "our DFT code", "energy_above_hull_meV_per_atom": 0, "magnetic_order": "ferromagnetic", "kind_of_order_is_decided_in_this_method": false}, "notes_on_the_results": {"notes": ["The remaining notes are on the crystal's structure and ground state.", "The ground state's moments on americium are the spins alone, without the orbital moments that spin–orbit coupling brings. The real moments on americium, and their order, may be quite different, or they may vanish.", "The magnetic order is undecided, since the lowest states are too close to rank with confidence.", "The gap depends on the order: in r²SCAN and on the same k-points, another state, with opposed spins and no net moment, has a gap that is 0.08 eV wider."]}, "run_times": {"this_property": ["Our DFT code, r²SCAN single point with Bader charges (20 atoms, 108 k-points, spin-polarised): 64 s on 16 vCPUs (Intel Xeon)."]}}